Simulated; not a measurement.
{"property": "migration barrier of a dopant or an impurity", "host": "ZnTe", "host_structure": "zinc-blende", "guest": "S", "defect": "interstitial S", "charge": 0, "unpaired_electrons": 0, "choice_of_charge": "A rough first look in r²SCAN tried the charges +2, 0 and −2. This one was taken as the lowest of those over part of the gap. It needn't be the stable one at a given Fermi level.", "definition": "The highest point of the lowest path that was found on which the guest can travel without end in at least one direction, counted from the defect's lowest form (a form is a relaxed local minimum), at a fixed charge and spin. As for diffusion in equilibrium, the path needn't pass through that form, though a guest that starts there has to get out of it first. The guest may take a host atom's site while that atom stays beside it (within 3.3 Å for the lowest form, unless the path has a lower one, and about 4.7 Å on the way, or 0.3 Å more in the larger cell). It leaves out the energy to form the defect, and any trapping at others.", "method": "Plane-wave PAW DFT in our DFT code, on the host's r²SCAN lattice, with the supercell fixed and all atoms free. Forms were relaxed from many starts and joined by climbing-image elastic bands, in r²SCAN at 420 eV, in 64 sites with 2×2×2 k-points. The search then went on from its low forms and hops in 128 sites with one mean-value k-point. In all it took 97 relaxations and 69 bands in r²SCAN. r²SCAN's barrier is from single points on the deciding structures, at 520 eV with 2×2×2 k-points. HSE06's adds to each of those the change from r²SCAN to HSE06 in the 64-site cell, where both relaxed the forms and the bands. HSE06 had no search of its own. The barrier has no spin polarisation. Single points at 420 eV, with the searches' k-points, then tested the lowest form and the highest saddle against r²SCAN's triplet and, if that lay under 2.5 eV above, against a start with opposite spins. Warnings about magnetism can come from those. There is no zero-point, thermal, spin–orbit or added dispersion term.", "known_errors": "Against measured barriers of interstitials, r²SCAN missed 13 in covalent semiconductors, mostly silicon, by 0.11 eV on average (at worst 0.75 too low); 5 of H, Li and He in TiO₂, SnO₂ and In₂O₃ by 0.42 eV on average (at worst 1.15 too low); and 10 loosely measured ones, most in nitrides, by 0.43 eV on average (at worst 1.15 too low). HSE06 did about as well. None was of a halogen or in HfO₂, ZrO₂ or Al₂O₃, and a measured barrier can include trapping or be along a harder direction. The search can miss a lower form or path. A second one, with other random starts and twice the effort, moved 3 of 97 barriers by over 0.1 eV. VASP, on the same structures, came within 0.02 eV of 18 r²SCAN barriers of closed-shell defects in hosts with a gap, on average, and 0.11 at worst.", "migration_barrier_eV": {"r2SCAN": null, "HSE06": null}, "why_null": {"r2SCAN": "An elastic band at the top of the path is highest at an end that lies above its own form, so that hop's saddle wasn't found.", "HSE06": "An elastic band at the top of the path is highest at an end that lies above its own form, so that hop's saddle wasn't found."}, "path": {"about": "Structures and energies here are r²SCAN's as relaxed, before the final single points, and energies count from form A. A letter stands for all of a form's copies by symmetry, and a hop may be taken either way. Up to five of the lowest forms are listed, with those on the path. Other atoms than those named may lie well off their sites. A hop's end can differ from its form's energy, since with few k-points the copies do, and since nearly alike structures count as one form.", "forms": {"A": {"r2SCAN_energy_eV": 0.0, "is": "S between the sites. Nearest to the guest are 2 Zn at 2.30 to 2.39 Å and 1 Te at 2.39 Å."}, "B": {"r2SCAN_energy_eV": -0.11, "is": "S between the sites. Nearest to the guest are 1 Zn at 2.21 Å and 1 Te at 2.41 Å."}}, "hops": [{"hop": 1, "between": ["B", "A"], "largest_moves": "Te by 1.3 Å and S by 0.9 Å", "r2SCAN_energies_along_it_eV": [-0.11, -0.08, -0.07, 0.1, 0.02, -0.01]}, {"hop": 2, "between": ["A", "B"], "largest_moves": "S by 0.7 Å", "r2SCAN_energies_along_it_eV": [-0.01, -0.01, 0.01, 0.0, 0.01]}, {"hop": 3, "between": ["B", "B"], "largest_moves": "S by 0.9 Å and Zn by 0.8 Å", "r2SCAN_energies_along_it_eV": [-0.11, -0.03, 0.02, -0.04, -0.11], "is_the_highest": true}, {"hop": 4, "between": ["B", "B"], "largest_moves": "S by 2.0 Å", "r2SCAN_energies_along_it_eV": [-0.11, -0.08, -0.07, 0.03, -0.01, 0.01, 0.01, 0.01]}], "a_sequence_of_hops_that_repeats": [1, 2, 3, 4], "at_the_highest_saddle": "Nearest to the guest are 1 Zn at 2.18 Å and 2 Te at 2.63 Å."}, "r2SCAN_as_relaxed_by_sites_in_the_supercell_eV": {"64": 0.23, "128": 0.2, "64, for the larger cell's form and saddle": 0.1}, "structures": {"about": "The cells are the host's r²SCAN ones. The atoms are those within 4.5 Å of the guest, in Å from it, as r²SCAN relaxed them. The saddle needn't lie beside the lowest form.", "space_group": "F-43m (216)", "conventional_cell_ang": [[6.114, 0.0, 0.0], [0.0, 6.114, 0.0], [0.0, 0.0, 6.114]], "supercell_ang": [[0.0, 12.227, 12.227], [12.227, 0.0, 12.227], [12.227, 12.227, 0.0]], "lowest_form": ["S 0.00 0.00 0.00", "Zn -0.51 1.12 -1.94", "Te 2.18 -0.99 -0.01", "Zn -0.59 -1.97 1.23", "Te -1.96 2.68 -0.36", "Te -1.97 -0.45 2.85", "Zn 3.14 1.09 1.28", "Zn -3.38 1.08 1.21", "Te 1.29 2.48 2.62", "Te -1.83 -0.53 -3.47", "Te -1.84 -3.58 -0.39", "Zn -0.26 4.05 1.14", "Zn 3.01 -2.16 -2.15", "Zn -0.25 1.03 4.22", "Zn -3.35 -2.02 -1.90", "Te 1.25 2.50 -3.34"], "highest_saddle": ["S 0.00 0.00 0.00", "Zn 2.18 0.00 0.00", "Te -0.11 1.86 1.86", "Te -0.11 -1.86 -1.86", "Zn -1.49 -3.14 -0.04", "Zn -1.49 3.14 0.04", "Zn -1.49 0.04 3.14", "Zn -1.49 -0.04 -3.14", "Te -2.92 -1.52 1.52", "Te -2.92 1.52 -1.52", "Te 3.33 -1.60 1.60", "Te 3.33 1.60 -1.60", "Zn -4.46 0.00 0.00"]}, "warnings_in_any_run_including_those_set_aside": {"cutoff_below_recommended": "The cutoff of 420 eV is below the recommended 500 eV.", "barrier_in_doubt": "The path is highest at an end point, so it has no barrier, to the accuracy of force_tolerance.", "neb_end_point": "The last end point is at least 0.047 eV higher than another geometry on the same side of the energy maximum, so the barrier from this end point is underestimated.", "lost_moment": "An atom or the cell lost its initial magnetic moment."}, "run_times": ["a first look at one charge, with several r²SCAN relaxations side by side, in our DFT code (65 atoms): 2,393 s on 16 vCPUs (AMD EPYC).", "a stretch of the search, which is many r²SCAN relaxations and elastic bands, in our DFT code, 7 runs (65 to 129 atoms): 1,396 to 6,513 s each on 16 vCPUs (AMD EPYC).", "r²SCAN single point, in our DFT code, 2 runs (65 atoms): 62 to 109 s each on 16 vCPUs (AMD EPYC).", "r²SCAN single point, at the higher cutoff and on the finer mesh, in our DFT code, 6 runs (129 atoms): 239 to 316 s each on 16 vCPUs (AMD EPYC).", "relaxations in r²SCAN and then in HSE06, in our DFT code, 2 runs (65 atoms): 353 to 403 s each on 16 vCPUs (AMD EPYC).", "elastic bands in r²SCAN and then in HSE06, with their ends' relaxations, in our DFT code, 4 runs (65 atoms): 765 to 1,050 s each on 32 vCPUs (AMD EPYC).", "HSE06 single point, in our DFT code (65 atoms): 371 s on 16 vCPUs (AMD EPYC).", "r²SCAN single points that test a closed shell against spin-polarised states, in our DFT code (129 atoms): 618 s on 16 vCPUs (AMD EPYC).", "r²SCAN and HSE06 single points that test a closed shell against spin-polarised states, in our DFT code, 2 runs (65 atoms): 2,200 to 2,312 s each on 16 vCPUs (AMD EPYC)."]}